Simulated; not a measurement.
{"formula": "Ni2PtZn", "space_group": "I4/mmm", "property": "plasma frequency and Fermi velocity", "method": {"name": "r²SCAN", "program": "The DFT code and BoltzTraP2 26.3.1", "known_error": "In our tests on 28 metals, its plasma frequencies missed the measured ones by 13% in the median and were mostly too high, most of all in the magnets Fe and FeSn, at 1.7 and 2.6 times the measured."}, "notes": ["BoltzTraP2 interpolated the bands from 330 irreducible k-points. The sums over the Fermi surface are at 300 K, without spin–orbit coupling. The plasma frequency is Drude's, unscreened. All electrons are taken to have one mean free path λ, which isn't calculated. Correlations that make electrons heavier are left out.", "These are the figures of the magnetic order that is given, and can change much with that order.", "The remaining notes are on the crystal's structure and ground state.", "r²SCAN can give a metal moments that are too large, or that the real one lacks, and can choose the wrong order."], "values": {"plasma_frequency_eV": 5.17, "rms_fermi_velocity_1e5_m_per_s": 3.8, "resistivity_times_mean_free_path_1e-16_ohm_m2": 9.92, "lowest_plasma_frequency_eV": 4.93, "highest_plasma_frequency_eV": 5.62, "resistivity_times_mean_free_path_along_best_axis_1e-16_ohm_m2": 9.89, "resistivity_times_mean_free_path_along_worst_axis_1e-16_ohm_m2": 9.97, "spin_polarisation_of_current_percent": 64}, "structure": {"cell": {"a": 3.697, "c": 7.262}, "sites": [["Ni", "4d", 0, 0.5, 0.25], ["Pt", "2a", 0, 0, 0], ["Zn", "2b", 0, 0, 0.5]], "relaxed_in": "r²SCAN", "starting_structure": "a calculated one from the Open Quantum Materials Database"}, "ground_state": {"method": "r²SCAN", "program": "dft", "energy_above_hull_meV_per_atom": 100, "magnetic_order": "ferromagnetic"}, "notes_on_the_results": {"notes": ["The plasma frequency is 4.93 eV in the ab plane and 5.62 along c, with a root mean square of 5.17.", "The resistivity times λ is 9.89 × 10⁻¹⁶ Ω m² in the ab plane and 9.97 along c, with a harmonic mean of 9.92.", "The mean plasma frequency is 4.68 eV for the majority spin and 2.19 eV for the minority spin, which add in squares. In these sums the two spins have 0.17 and 0.71 states per eV and atom, with root-mean-square velocities of 7.75 and 1.80 × 10⁵ m/s. With one relaxation time, the current's spin polarisation is 64%, in favour of the majority spin."]}, "run_times": {"this_property": ["r²SCAN single point with band energies, 3 runs (4 atoms, 4,800 k-points, spin-polarised): from 7 s (bands at 153 k-points) to 20 s (bands at 330 k-points) on 16 vCPUs, summing to 36 s.", "BoltzTraP2, band interpolation and Boltzmann transport, 2 runs (4 atoms, 8 bands): 18 s (330 irreducible k-points) and 22 s (153 irreducible k-points) on 4 vCPUs (AMD EPYC).", "Together these used 12 vCPU-minutes."]}}